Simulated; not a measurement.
{"formula": "GeTe", "space_group": "R3m", "property": "a calculation that gave no result", "of": {"calculation": "a search for hops in a learned potential", "settings": {"ion": "Te", "by": "interstitial"}}, "method": {"name": "a search for hops in a learned potential, for the crystal as relaxed in r²SCAN+rVV10", "program": "UPET 0.3.1, and the DFT code"}, "notes": ["The remaining notes are on the crystal's structure and ground state.", "A real form can lie above another if it is made at high pressure or temperature. DFT can also misrank two forms, as r²SCAN puts rutile above anatase, and hcp Co above bcc.", "Without spin–orbit coupling, a narrow gap in r²SCAN+rVV10 of a compound of Sb, Te, Hg or Tl can be too wide as well as too narrow."], "caution": "The crystal's structure or ground state is in some doubt; see the notes after the results.", "structure": {"cell": {"a": 4.172, "c": 10.811}, "sites": [["Ge", "3a", 0, 0, 0], ["Te", "3a", 0, 0, 0.4677]], "relaxed_in": "r²SCAN+rVV10", "starting_structure": "a calculated one from the Materials Project"}, "ground_state": {"method": "r²SCAN+rVV10", "program": "dft", "energy_above_hull_meV_per_atom": 24, "magnetic_order": "none"}, "notes_on_the_results": {"notes": ["No barrier is given for interstitial Te, since the search in the learned potential failed to reach the saddle of a hop that may decide the barrier, and a second search, in PET-OMat, gave no sound path either. So DFT had no sound path to calculate. The search ran in the learned potential PET-MAD, in a supercell of 50 atoms that repeats every 10.8 Å, with the crystal's lattice held. The interstitial and its saddles were then relaxed again in a cell of 250 atoms (20.9 Å), whose energies are given. The potential has no notion of charge. The interstitial can rest in several forms. Form A is a pair of Te atoms 2.71 Å apart that share one Te site. Form B, which is 0.03 eV higher, is at (0.10, 0.55, 0.99), with 2 Ge at 2.69 Å and 2 Te at 2.72 to 2.97 Å. Form C, which is 0.15 eV higher, is at (0.32, 0.16, 0.15), with 2 Ge at 2.69 to 2.77 Å and 2 Te at 2.81 Å. Form D, which is 0.22 eV higher, is a pair of Te atoms 2.64 Å apart that share one Te site. Energies are counted from the interstitial's lowest form. The interstitial's lowest hops are one from form A to form B, in which 2 atoms move together, by 1.76 and 1.60 Å, with its saddle at 0.12 eV; one from form A to form D, of 1.42 Å along ⟨1 −1 2⟩, at 0.22 eV; one from form B to form D, in which 2 atoms move together, by 1.43 and 1.40 Å, at 0.23 eV; one from form C to form D, in which 2 atoms move together, by 1.26 and 1.22 Å, at 0.26 eV; one from form B to form C, in which 2 atoms move together, by 2.06 and 1.79 Å, at 0.26 eV. Of 32 candidate hops, 10 were followed to a saddle, and 3 of those proved to be several hops in a row. As the potential relaxes them, without DFT, the hops that it followed to a saddle cross the crystal along ⟨−1 1 1⟩ at 0.23 eV, which is at best an upper limit. That figure doesn't count as a value. Halfway along, and roughly relaxed by the potential in the smaller cell, one hop whose saddle wasn't reached lies at 0.06 eV. The search broke down there, so that is no result. Every barrier, place, length and energy here, but the perfect crystal's, comes from structures that the learned potential relaxed and DFT didn't. Fixed settings of the search for hops, unless a run says otherwise: BFGS relaxes the defect's forms to 0.015 eV/Å or for 150 steps, whichever comes first. A band starts with 5 to 9 images between its ends, and has springs of 1 eV/Å² and the improved tangent. FIRE moves it to 0.3 eV/Å or for 25 steps, and then, with its top image climbing and looser limits for the others, to 0.04 eV/Å or for 80 steps. A band that passes a resting place is split there. A top image that hasn't settled is then moved on its own, by BFGS. A hop is given up if its ends relax to other places, if over 0.12 eV/Å is left on its top image, or if an atom jumps over 2.2 Å between images. In a larger cell BFGS relaxes each form and saddle to 0.01 eV/Å or for 110 steps, with a saddle kept from moving along its band. Any band still running 120 minutes into the search is stopped, and so is any relaxation at 180 minutes. Within one search, any second potential only recalculates the energies, with no atom moved, and its figures aren't given here.", "The remaining notes are on the crystal's structure and ground state.", "The crystal lies 24 meV per atom above another structure of this formula, one from Alexandria in space group R-3m, whose strongest bonds, judged by their lengths, form layers."]}, "run_times": {"this_calculation": ["The learned potential PET-MAD, relaxations and nudged elastic bands for an interstitial's hops (51 atoms, at least 10 paths, minima and saddles relaxed again with 251 atoms): 17 min on 16 vCPUs (AMD EPYC).", "The learned potential PET-OMat, relaxations and nudged elastic bands for an interstitial's hops (51 atoms, at least 7 paths, minima and saddles relaxed again with 251 atoms): 6.1 min on 16 vCPUs (AMD EPYC).", "Together these used 6.1 vCPU-hours."]}}